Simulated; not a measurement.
{"formula": "SmCu3Fe4O12", "space_group": "Im-3", "property": "infrared spectrum", "method": {"name": "r²SCAN+U (U = 2.5 eV on Fe), from the harmonic vibrations at Γ and the Born charges, with those charges from Berry phases, and with the electronic permittivity in HSE06", "program": "our DFT code", "known_error": "In our tests of r²SCAN on 200 measured infrared and Raman lines of 41 crystals, half of the frequencies were within 1.6% and nine in ten within 7%, soft ones worst, but no intensity was compared with a measurement; none of those tests used our PAW files with 4f in the core or was on a magnet."}, "notes": ["In our tests HSE06's electronic permittivity was 5% below the measured one in MnO, and 7 to 25% below PBEsol+U's in four oxides.", "By symmetry, the optical modes are 2Ag + 2Eg + 4Tg, seen in Raman spectra alone; 11Tu, seen in infrared spectra alone; and 2Au + 2Eu, seen in neither.", "Only a few kinds of bond are examined in naming a mode's motion, so it may also stretch others.", "The lines are at their harmonic, transverse frequencies. Stability away from Γ wasn't calculated. Intensities are areas, averaged over directions and for a mole of the formula as it's written. A relative one has the largest as 100, and is null where symmetry forbids the line. Only the main shares of the kinetic energy are given.", "The remaining notes are on the crystal's structure and ground state.", "The measured crystal that matches it was made under high pressure, and may be only metastable at normal pressure.", "Sm is calculated as trivalent, with its 4f electrons held in the core, so their moment and levels are left out. Its PAW file is pslibrary's, regenerated with an added f projector that was set by agreement with VASP.", "r²SCAN binds monovalent Cu in oxides too weakly against divalent Cu and the metal, by about 0.1 eV for each Cu atom in our test against measurement. So it makes Cu₂O unstable against CuO and Cu, though the real one is stable. Sm's empty 4f level may really lie below the conduction band, and narrow the gap.", "In our tests on oxides, the gap in r²SCAN with a U missed measured ones by 0.5 eV on average, and was about as often too wide as too narrow.", "r²SCAN+U can choose the wrong magnetic order, or give one to a crystal that really has none."], "values": {"infrared_active_lines": 11, "strongest_line_cm-1": 490, "its_intensity_km_per_mol": 11507, "total_intensity_km_per_mol": 19351, "highest_polar_longitudinal_frequency_cm-1": 652, "lines": [{"frequency_cm-1": 93, "symmetry": "Tu", "relative_intensity": 3, "raman_active": false, "kinetic_energy": "Sm 65%, Fe 16%"}, {"frequency_cm-1": 152, "symmetry": "Tu", "relative_intensity": 1, "raman_active": false, "kinetic_energy": "Cu 60%, Fe 25%"}, {"frequency_cm-1": 162, "symmetry": "Eu", "relative_intensity": null, "raman_active": false, "kinetic_energy": "Fe 93%"}, {"frequency_cm-1": 177, "symmetry": "Tu", "relative_intensity": 0, "raman_active": false, "kinetic_energy": "Cu 60%, O 28%"}, {"frequency_cm-1": 210, "symmetry": "Au", "relative_intensity": null, "raman_active": false, "kinetic_energy": "Fe 89%"}, {"frequency_cm-1": 233, "symmetry": "Tu", "relative_intensity": 9, "raman_active": false, "kinetic_energy": "Fe 57%, Cu 37%"}, {"frequency_cm-1": 246, "symmetry": "Tg", "relative_intensity": null, "raman_active": true, "kinetic_energy": "O 100%"}, {"frequency_cm-1": 283, "symmetry": "Tu", "relative_intensity": 34, "raman_active": false, "kinetic_energy": "O 48%, Fe 45%"}, {"frequency_cm-1": 310, "symmetry": "Tu", "relative_intensity": 0, "raman_active": false, "kinetic_energy": "Fe 75%, O 17%"}, {"frequency_cm-1": 338, "symmetry": "Tu", "relative_intensity": 3, "raman_active": false, "kinetic_energy": "O 45%, Fe 31%, Cu 24%"}, {"frequency_cm-1": 354, "symmetry": "Eg", "relative_intensity": null, "raman_active": true, "kinetic_energy": "O 100%"}, {"frequency_cm-1": 416, "symmetry": "Tu", "relative_intensity": 14, "raman_active": false, "kinetic_energy": "O 58%, Cu 31%"}, {"frequency_cm-1": 432, "symmetry": "Tg", "relative_intensity": null, "raman_active": true, "kinetic_energy": "O 100%"}, {"frequency_cm-1": 463, "symmetry": "Ag", "relative_intensity": null, "raman_active": true, "kinetic_energy": "O 100%"}, {"frequency_cm-1": 481, "symmetry": "Tg", "relative_intensity": null, "raman_active": true, "kinetic_energy": "O 100%", "motion": "stretches Cu–O"}, {"frequency_cm-1": 481, "symmetry": "Au", "relative_intensity": null, "raman_active": false, "kinetic_energy": "O 89%"}, {"frequency_cm-1": 490, "symmetry": "Tu", "relative_intensity": 100, "raman_active": false, "kinetic_energy": "O 86%"}, {"frequency_cm-1": 509, "symmetry": "Eu", "relative_intensity": null, "raman_active": false, "kinetic_energy": "O 93%"}, {"frequency_cm-1": 564, "symmetry": "Ag", "relative_intensity": null, "raman_active": true, "kinetic_energy": "O 100%", "motion": "stretches Cu–O"}, {"frequency_cm-1": 586, "symmetry": "Tu", "relative_intensity": 3, "raman_active": false, "kinetic_energy": "O 77%, Cu 23%", "motion": "stretches Cu–O"}, {"frequency_cm-1": 588, "symmetry": "Tg", "relative_intensity": null, "raman_active": true, "kinetic_energy": "O 100%"}, {"frequency_cm-1": 598, "symmetry": "Eg", "relative_intensity": null, "raman_active": true, "kinetic_energy": "O 100%", "motion": "stretches Cu–O"}, {"frequency_cm-1": 602, "symmetry": "Tu", "relative_intensity": 2, "raman_active": false, "kinetic_energy": "O 87%", "motion": "stretches Cu–O"}]}, "structure": {"cell": {"a": 7.385}, "sites": [["Sm", "2a", 0, 0, 0], ["Cu", "6b", 0, 0.5, 0.5], ["Fe", "8c", 0.25, 0.25, 0.25], ["O", "24g", 0, 0.1656, 0.31]], "relaxed_in": "r²SCAN+U (U = 2.5 eV on Fe)", "starting_structure": "a measured one from the Crystallography Open Database"}, "ground_state": {"method": "r²SCAN+U", "program": "our DFT code", "energy_above_hull_meV_per_atom": 6, "magnetic_order_without_4f_moments": "antiferromagnetic"}, "notes_on_the_results": {"notes": ["The Born charges, as means over directions and each element's atoms, are 4.32 for Sm, 2.02 for Cu, 4.54 for Fe and −2.38 for O. A line's dipole needn't follow from the mean Born charges, since their principal values run from 1.24 to 3.31 for Cu and from −3.06 to −1.23 for O. A flat surface's strongest phonon polariton, at which the permittivity is −1, lies at 636 cm⁻¹."]}, "run_times": {"this_property": ["Our DFT code, r²SCAN+U finite-difference Γ-point phonons with their ground state (40 atoms, 54 k-points, spin-polarised): 21 min on 16 vCPUs (AMD EPYC).", "Our DFT code, r²SCAN+U single point with Berry-phase polarisation, 9 runs (40 atoms, 5×5×5 k-mesh, spin-polarised): 24 s to 2.5 min each on 16 vCPUs (AMD EPYC), summing to 17 min.", "Our DFT code, HSE06 single point (40 atoms, 3×3×3 k-mesh, spin-polarised): 6.0 min on 16 vCPUs (AMD EPYC).", "Our DFT code, HSE06 DFPT permittivity and Born charges with their ground state (40 atoms, 3×3×3 k-mesh, spin-polarised): 42 min on 32 vCPUs (AMD EPYC).", "Together these used 34 vCPU-hours."]}}